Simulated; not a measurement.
{"formula": "DyNpPo4", "space_group": "Imm2", "property": "magnetic ground state among collinear orders", "method": {"name": "r²SCAN+rVV10", "program": "our DFT code", "known_error": "On compounds of Ce, Yb and the actinides in our tests, it told rightly whether a magnet has a net moment or is an antiferromagnet in 29 of 41, and gave moments to 30 of 43 that have no magnetic order."}, "notes": ["The moments are spins alone, and a site's is that within a sphere whose radius is about 0.4 of its atom's shortest bond.", "A label such as Po1 counts that element's sites, in the structure's order.", "The values with spin–orbit coupling rest on a further run, with no atom moved and the spins started along c. All the others leave it out. That run, and the one without it on the same k-points, are VASP's in r²SCAN, since our DFT code can't add it with our PAW files that hold 4f electrons in the core. VASP's hold them there too. A small change in an actinide's spin doesn't show that the coupling matters little.", "The polarisation is averaged over about 0.1 eV.", "Nearly all the compounds of Po from which the hull is built are copies of like elements' compounds, so a missing competing phase is likelier than usual.", "Dy is calculated as trivalent, with its 4f electrons held in the core, so their moment and levels are left out. Its PAW file is pslibrary's, regenerated with an added f projector that was set by agreement with VASP.", "A partly filled 5f shell has several states in r²SCAN, and a calculation can end in one that is up to 0.1 eV per atom above the lowest, with another gap and another ranking of the magnetic orders. In our tests, r²SCAN's volumes for metals with moments on uranium, plutonium or americium ran from 6% too small to 15% too large.", "The moments on neptunium are the spins alone, without the orbital moment, which opposes the spin and is usually as large or larger. The real moments on neptunium, and their order, may be quite different, and in many such metals they vanish.", "DFT can miss strong correlation in the 5f bands of neptunium, so the real states at the Fermi level may be quite different.", "The ground state's values with spin–orbit coupling are our DFT code's without it, plus the changes that VASP finds in r²SCAN, since our DFT code can't add it with our PAW files that hold 4f electrons in the core.", "r²SCAN+rVV10 can give a metal moments that are too large, or that the real one lacks, and can choose the wrong order."], "caution": "Some of these results are doubtful; see the notes after them.", "values": {"magnetic_order_without_4f_moments": "ferromagnetic", "kind_of_order_is_decided_in_this_method": false, "net_moment_without_4f_moments_μB_per_formula_unit": 3.69, "magnetisation_without_4f_moments_T": 0.21, "site_moments_without_4f_moments_μB": {"Np": 3.76, "Po1": -0.06, "Po2": -0.1, "Po3": -0.04}, "spin_polarisation_at_fermi_level_percent_without_4f_moments": 42, "with_spin_orbit": {"sizes_of_spin_moments_without_4f_moments_μB": {"Np": 3.55}, "net_spin_moment_without_4f_moments_μB_per_formula_unit": 3.57}, "without_it_on_the_same_k_points": {"sizes_of_spin_moments_without_4f_moments_μB": {"Np": 3.73}, "net_spin_moment_without_4f_moments_μB_per_formula_unit": 3.66}, "list_of_orders_from_another_structure_or_filling": [{"order": "spins opposed in all of the Np–Np pairs at 4.30 Å, all at 6.34 Å and half at 8.26 Å", "energy_meV_per_magnetic_atom": -172}, {"order": "spins opposed in none of the Np–Np pairs at 4.30 Å, none at 6.34 Å and all at 8.26 Å", "energy_meV_per_magnetic_atom": -68}, {"order": "spins opposed in all of the Np–Np pairs at 4.30 Å, none at 6.34 Å and half at 8.26 Å", "energy_meV_per_magnetic_atom": -9.6}, {"order": "spins opposed in none of the Np–Np pairs at 4.30 Å, all at 6.34 Å and half at 8.26 Å", "energy_meV_per_magnetic_atom": -6.2}, {"order": "parallel spins", "energy_meV_per_magnetic_atom": 0}]}, "structure": {"cell": {"a": 4.317, "b": 6.332, "c": 14.655}, "sites": [["Dy", "2a", 0, 0, 0], ["Np", "2a", 0, 0, 0.2775], ["Po", "2b", 0, 0.5, 0.3456], ["Po", "2b", 0, 0.5, 0.9373], ["Po", "4d", 0, 0.2521, 0.6384]], "relaxed_in": "r²SCAN+rVV10", "starting_structure": "a guess, made by putting other elements into another crystal's structure, with its cell estimated from like compounds, by learned potentials and a fit to DFT's volumes"}, "ground_state": {"method": "r²SCAN+rVV10", "program": "our DFT code", "energy_above_hull_meV_per_atom": 31}, "notes_on_the_results": {"notes": ["By their coarse meshes of k-points, the list's energies can be several meV off.", "One compound that might be among its lowest competing phases, Np₂Po₃ (structure by analogy, space group I-42d, with 40 atoms in its primitive cell), went uncalculated, so the energy above the hull may be too low.", "The magnetic order is undecided, since an order that lay near or below parallel spins in rougher runs has no final run on this structure. The values are for the lowest that has one.", "This is the lowest state found from five collinear starts. The list's distances and energies, per Np, are from rougher runs with fewer k-points, on the structure to which parallel spins first relaxed. With the two compared states relaxed and with the full k-points, the best other state lies 21 meV per Np higher.", "Parallel spins gain 195 meV per Np by a distortion that changes the crystal's symmetry, to which an opposed order led. Much of that gain may come from another filling of the f orbitals, and not from the atoms' moves.", "A distortion to a lower symmetry shifts atoms by up to 0.02 Å, which is averaged out in the structure that is given.", "Another order, which lay 68 meV per Np below parallel spins in the rougher runs, has no final run on this state's structure. So their lead may be smaller.", "The list is from before parallel spins gained 195 meV per Np, so its differences hold much of that gain, and aren't couplings of the spins.", "Spin–orbit coupling takes the ground state's density of states at the Fermi level from 0.40 to 0.56 per eV per atom. So large a change may come from a sharp peak, and is then unreliable."]}}